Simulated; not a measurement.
{"formula": "YFe4Al", "space_group": "F-43m", "property": "plasma frequency and Fermi velocity", "method": {"name": "r²SCAN", "program": "The DFT code and BoltzTraP2 26.3.1", "known_error": "In our tests on 28 metals, its plasma frequencies missed the measured ones by 13% in the median and were mostly too high, most of all in the magnets Fe and FeSn, at 1.7 and 2.6 times the measured."}, "notes": ["BoltzTraP2 interpolated the bands from 511 irreducible k-points. The sums over the Fermi surface are at 300 K, without spin–orbit coupling. The plasma frequency is Drude's, unscreened. All electrons are taken to have one mean free path λ, which isn't calculated. Correlations that make electrons heavier are left out.", "These are the figures of the magnetic order that is given, and can change much with that order.", "The remaining notes are on the crystal's structure and ground state.", "r²SCAN puts the magnetic metals Cr, Fe and Co too low in energy beside many of their compounds, so one that has been made can seem unstable, most of all where that element is among its competing phases.", "r²SCAN can give a metal moments that are too large, or that the real one lacks, and can choose the wrong order."], "structure": {"cell": {"a": 7.114}, "sites": [["Y", "4a", 0, 0, 0], ["Fe", "16e", 0.6248, 0.6248, 0.6248], ["Al", "4c", 0.25, 0.25, 0.25]], "relaxed_in": "r²SCAN", "starting_structure": "a calculated one from the Alexandria database"}, "values": {"plasma_frequency_eV": 3.47, "rms_fermi_velocity_1e5_m_per_s": 2.41, "resistivity_times_mean_free_path_1e-16_ohm_m2": 12.6, "spin_polarisation_of_current_percent": 42}, "ground_state": {"method": "r²SCAN", "program": "dft", "energy_above_hull_meV_per_atom": 137, "magnetic_order": "ferromagnetic"}, "notes_on_the_results": {"notes": ["The mean plasma frequency is 2.93 eV for the majority spin and 1.86 eV for the minority spin, which add in squares. In these sums the two spins have 0.27 and 0.91 states per eV and atom, with root-mean-square velocities of 4.26 and 1.48 × 10⁵ m/s. With one relaxation time, the current's spin polarisation is 42%, in favour of the majority spin."]}, "run_times": {"this_property": ["r²SCAN single point with band energies, 2 runs (6 atoms, 1,024 k-points, spin-polarised): 11 s (bands at 35 k-points) and 15 s (bands at 84 k-points) on 4 vCPUs (AMD EPYC).", "r²SCAN single point with band energies, 5 runs (6 atoms, 1,024 k-points, spin-polarised): from 11 s (bands at 195 k-points) to 23 s (bands at 320 k-points) on 16 vCPUs (AMD EPYC), summing to 92 s.", "BoltzTraP2, band interpolation and Boltzmann transport, 4 runs (6 atoms, 11 bands): from 7 s (84 irreducible k-points) to 12 s (511 irreducible k-points) on 4 vCPUs (AMD EPYC), summing to 35 s.", "Together these used 29 vCPU-minutes."]}}